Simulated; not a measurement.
{"formula": "RbLiHfF6", "space_group": "P-31c", "property": "Bader charges", "method": {"name": "r²SCAN, with Bader's analysis of the density", "program": "our DFT code", "known_error": "In our tests on over 100 crystals, our DFT code's and VASP's mean charges of an element differed by 0.01 e in the median, and by about 0.3 e at most, in perchlorates, where our DFT code's match a calculation with all the electrons."}, "notes": ["A Bader charge is not an oxidation state: in a salt it's usually smaller, and in an alloy it also counts how the atoms share the space.", "Our own script averages the atoms' charges, and gives any maximum of the density on a bond between two like atoms of a non-metal or metalloid to those atoms.", "The values leave out spin–orbit coupling.", "The remaining notes are on the crystal's structure and ground state.", "The gap of a halide in r²SCAN is typically 25 to 35% too narrow, by our tests."], "values": {"mean_charges_e": {"Rb": 0.94, "Li": 0.92, "Hf": 2.89, "F": -0.79}, "mean_basin_volumes_Å3": {"Rb": 27.2, "Li": 3.0, "Hf": 9.8, "F": 17.0}}, "structure": {"cell": {"a": 5.392, "c": 12.181}, "sites": [["Rb", "2b", 0, 0, 0], ["Li", "2c", "1/3", "2/3", 0.25], ["Hf", "2d", "2/3", "1/3", 0.25], ["F", "12i", 0.0053, 0.3859, 0.6574]], "relaxed_in": "r²SCAN", "starting_structure": "a calculated one from the Alexandria database"}, "ground_state": {"method": "r²SCAN", "program": "our DFT code", "energy_above_hull_meV_per_atom": 29, "magnetic_order": "none"}, "notes_on_the_results": {"notes": ["The basins leave out 7% of the cell, where the density is under 0.001 electrons per bohr³."]}, "run_times": {"this_property": ["Our DFT code, r²SCAN single point with Bader charges (18 atoms, 147 k-points): 20 s on 4 vCPUs (Intel Xeon)."]}}